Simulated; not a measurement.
{"formula": "CuMg2InS4", "space_group": "I-42m", "property": "point defect", "of": {"defect": "Mg on Cu's site"}, "method": {"name": "HSE06 supercell at one k-point, with the atoms held where r²SCAN left them after a search in PBEsol, and corrected for its size", "program": "VASP 6.6.1, with our DFT code for the band gap and the permittivities, and pydefect 0.10.1 for the correction"}, "notes": ["Charges from +1 to −3 were calculated, in a supercell of 48 atoms whose images lie 10.5 Å apart. There, at one mean-value k-point, away from Γ, VASP relaxed 17 defect structures with PBEsol, and then, with r²SCAN, the best at each charge that the defect held. A relaxation stops, often at its first step in the second functional, once it is predicted to gain under 4 meV more in the first or 8 meV in the second, and that gain is counted. One that runs out of steps may have up to 50 meV left. The size correction (after Kumagai and Oba) uses a static permittivity of 7.9 to 8.0 by axis.", "Only the nearest neighbours are listed, so longer bonds may be left out.", "The remaining notes are on the crystal's structure and ground state.", "r²SCAN puts Cu's and Ag's filled d levels too high, so such a compound's gap is typically 0.6 to 1.1 eV too narrow, and can close."], "caution": "Some of these results are doubtful; see the notes after them.", "values": {"host_band_gap_eV": 2.4, "stable_charges": [1, 0], "further_charges_may_be_stable": true, "transition_levels": [{"charges": "+1/0", "above_valence_band_eV": 2.35, "below_conduction_band_eV": 0.05, "kind": "shallow donor"}]}, "structure": {"cell": {"a": 5.609, "c": 11.159}, "sites": [["Cu", "2a", 0, 0, 0], ["Mg", "4d", 0, 0.5, 0.25], ["In", "2b", 0, 0, 0.5], ["S", "8i", 0.2385, 0.2385, 0.1223]], "relaxed_in": "r²SCAN", "starting_structure": "a calculated one, made by putting other elements into a structure from the Materials Project or the Crystallography Open Database and relaxing it with the learned potential PET-OMat"}, "ground_state": {"method": "r²SCAN", "program": "our DFT code", "energy_above_hull_meV_per_atom": 28, "magnetic_order": "none"}, "notes_on_the_results": {"notes": ["VASP then ran HSE06 on two of the defect's structures and on the perfect cell, with the atoms held. Those are the states that were stable in r²SCAN or might become so, and the hybrid hasn't tested any other charge. The valence-band top is the perfect cell's highest level, moved by r²SCAN's step from its k-point to the true top, and the gap of 2.4 eV is HSE06's by our DFT code.", "As the Fermi level rises through the gap, the defect's charge goes from +1 to 0. (+1/0) is shallow: no deeper state of its electron was found, and a hydrogen-like model with a calculated band mass of 0.24 free-electron masses binds it by roughly 0.052 eV. No negative state was found to be stable in the gap (but no starting structure put a second electron into the first one's distortion).", "Counting from the valence-band top, the study from r²SCAN's energies, in the same gap, has (+1/0) at 2.33 eV. That study's energy at a charge of 0 isn't plain r²SCAN's, whose self-interaction tends to spread a carrier. The trapped electron's energy is taken from its orbital, as calculated in the same structure without that carrier. Not all of that study's levels are settled.", "At a charge of +1, it has 4 S at 2.43 Å, where Cu had 4 S at 2.33 Å.", "At a charge of −3 at least one starting structure didn't settle, or rearranged the whole cell, and is left out.", "A shallow level's depth isn't the hybrid's own, since the model takes its mass and permittivity from the study in r²SCAN. HSE06 often makes so wide a gap too narrow, by a few tenths of an eV or, in the widest, by over 2 eV, so levels may lie further from one edge or both than is given, and one just inside the true gap may be missed."], "on_the_method": {"known_error": "This sort of defect wasn't checked systematically, but donors' levels deeper than 0.1 eV were 0.3 eV from measured ones on average, and anion vacancies' 0.5 eV."}}, "run_times": {"this_property": ["Our DFT code, r²SCAN single point (8 atoms, 75 k-points): 8 s on 4 vCPUs (AMD EPYC).", "Our DFT code, HSE06 single point (8 atoms, 75 k-points): 22 s on 16 vCPUs (AMD EPYC).", "Our DFT code, r²SCAN single point with band energies (8 atoms, 5×5×5 k-mesh, bands at 4 k-points): 8 s on 4 vCPUs (AMD EPYC).", "Our DFT code, r²SCAN DFPT Γ-point phonons, permittivity and Born charges with their ground state (8 atoms, 5×5×5 k-mesh, further k-points of its own for the field's response): 29 s on 16 vCPUs (AMD EPYC).", "pydefect, finite-size charge corrections, 22 runs: 2 to 3 s each on 4 vCPUs, summing to 50 s.", "Its runs, timed or not, include those on the perfect crystal, and the semilocal search for the defect's structures."]}}